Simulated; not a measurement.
{"formula": "Nb6C3N", "space_group": "R3", "property": "relaxed structure and formation energy", "method": {"name": "r²SCAN", "program": "dft", "known_error": "On alloys and other crystals with few anions or none in our tests, it missed measured formation enthalpies by 0.05 eV per atom and volumes by 1.5% on average. Its competing phases and elements may have used any of our builds. Put on one zero, their energies agreed within 0.13 meV per atom in nine of ten, but about one magnetic run in fifty ended in another state."}, "notes": ["A learned potential took the relaxation's first steps, and DFT finished it. No distortion of lower symmetry was looked for, except any that an order of spins or orbitals brings, so the crystal may be unstable against one.", "The hull is built from a list of measured and predicted phases of these elements, in the same method. Most of those were relaxed by a learned potential and then loosely by DFT, which in a few left the potential's cell as it was.", "In our tests the cohesive energies of 22 transition metals missed by 0.4 eV per atom on average, and a compound carries its elements' errors in proportion.", "The states at the Fermi level are averaged over about 0.1 eV.", "A label such as Nb1 counts that element's sites, in the structure's order.", "The formation energy is relative to bcc Nb, graphite and N₂ molecules.", "Our list of phases has no other structure of this formula, so none was compared."], "values": {"formation_energy_eV_per_atom": -0.749, "energy_above_hull_meV_per_atom": 42, "cohesive_energy_eV_per_atom": 7.37, "band_gap_eV": 0.0, "states_at_fermi_level_per_eV_per_atom": 0.56, "unenhanced_sommerfeld_coefficient_mJ_per_K2_per_mol_of_atoms": 1.32, "density_g_per_cm3": 7.84, "volume_Å3_per_atom": 12.86, "magnetic_order": "none", "dimensions_of_bonding": 3, "is_polar": true, "nearest_neighbours_Å": {"Nb–N": 2.15, "Nb–C": 2.16}, "neighbours": {"Nb1": "1 N at 2.15 Å, 3 C (1 at 2.16 and 2 at 2.24 Å) and 12 Nb at 3.06 to 3.18 Å", "Nb2": "3 C (1 at 2.16, 1 at 2.17 and 1 at 2.23 Å), 1 N at 2.24 Å and 12 Nb at 3.04 to 3.19 Å", "C1": "6 Nb (3 at 2.17 and 3 at 2.24 Å)", "C2": "6 Nb (3 at 2.16 and 3 at 2.23 Å)", "C3": "6 Nb (3 at 2.16 and 3 at 2.24 Å)", "N": "6 Nb (3 at 2.15 and 3 at 2.24 Å)"}, "lowest_mixture_of_other_formulas": [{"formula": "Nb6C5", "space_group": "P3_112", "share_of_atoms": 0.55, "formation_energy_eV_per_atom": -0.702, "structure_is_by_analogy": true}, {"formula": "Nb2N", "space_group": "P-31m", "share_of_atoms": 0.3, "formation_energy_eV_per_atom": -1.052, "structure_is_from": "the Materials Project"}, {"formula": "Nb2C", "space_group": "Pnma", "share_of_atoms": 0.15, "formation_energy_eV_per_atom": -0.591, "structure_is_from": "the Materials Project"}], "energy_above_that_mixture_meV_per_atom": 42}, "structure": {"cell": {"a": 5.427, "c": 15.123}, "sites": [["Nb", "9b", 0.0016, 0.3262, 0], ["Nb", "9b", 0.002, 0.6771, 0.4999], ["C", "3a", 0, 0, 0.091], ["C", "3a", 0, 0, 0.5909], ["C", "3a", 0, 0, 0.9093], ["N", "3a", 0, 0, 0.4084]], "relaxed_in": "r²SCAN", "before_relaxation": {"source": "a calculated one from the Alexandria database", "space_group": "R3", "cell": {"a": 5.455, "c": 15.238}, "sites": [["Nb", "9b", 0.0011, 0.3255, 0], ["Nb", "9b", 0.002, 0.6775, 0.5], ["C", "3a", 0, 0, 0.0909], ["C", "3a", 0, 0, 0.5906], ["C", "3a", 0, 0, 0.9097], ["N", "3a", 0, 0, 0.4087]]}}, "notes_on_the_results": {"notes": ["Through its 3 C and 1 N, each Nb shares edges with 4 Nb, and corners with 12 Nb (Nb–N/C–Nb 90 to 174°).", "No lower state came from starting with parallel or opposed spins."]}, "run_times": {"relaxation_and_ground_state": ["The learned potential PET-MAD, first guess at the structure, which DFT may not use (10 atoms): 13 s on 4 vCPUs (AMD EPYC).", "r²SCAN single point, 7 runs (10 atoms): from 12 s to 21 s (both of those: 320 k-points, spin-polarised, light settings) on 4 vCPUs, summing to 1.8 min.", "r²SCAN single point, 6 runs: from 9 s to 31 s (both of those: 10 atoms, 320 k-points, spin-polarised, light settings) on 16 vCPUs, summing to 2.1 min.", "r²SCAN relaxation (10 atoms, 7×7×7 k-mesh, 7 steps): 16 s on 16 vCPUs (Intel Xeon).", "r²SCAN single point with band energies (10 atoms, 432 k-points, bands at 294 k-points): 13 s on 16 vCPUs (Intel Xeon).", "Together these used 49 vCPU-minutes."]}}